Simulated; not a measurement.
{"formula": "InCrTe2", "space_group": "R3m", "property": "band gap", "method": {"name": "HSE06, without phonons or spin–orbit coupling", "program": "dft", "known_error": "In our tests HSE06 left no gap in two magnets that are measured to have one of about 1 eV or more."}, "notes": ["The calculation keeps the crystal's symmetry, so it could miss a gap that needs orbitals or charges to order, or atoms to pair.", "The remaining notes are on the crystal's structure and ground state.", "r²SCAN+rVV10 can give a metal moments that are too large, or that the real one lacks, and can choose the wrong order.", "r²SCAN puts the magnetic metals Cr, Fe and Co too low in energy beside many of their compounds, so this crystal's energy above the hull may be too high."], "values": {"band_gap_eV": 0.0}, "structure": {"cell": {"a": 4.059, "c": 22.844}, "sites": [["In", "3a", 0, 0, 0], ["Cr", "3a", 0, 0, 0.1657], ["Te", "3a", 0, 0, 0.5628], ["Te", "3a", 0, 0, 0.7658]], "relaxed_in": "r²SCAN+rVV10", "starting_structure": "a calculated one from the Alexandria database"}, "ground_state": {"method": "r²SCAN+rVV10", "program": "dft", "energy_above_hull_meV_per_atom": 62, "band_gap_eV": 0.0, "band_gap_with_spin_orbit_eV": 0.0, "magnetic_order": "antiferromagnetic"}, "run_times": {"this_property": ["HSE06 single point with band energies, 2 runs (8 atoms, 100 k-points, bands at 1 k-point, spin-polarised): 78 to 81 s each on 16 vCPUs (Intel Xeon).", "PBEsol+U single point, 6 runs (8 atoms, 16 k-points, spin-polarised): 6 to 11 s each on 4 vCPUs (Intel Xeon), summing to 51 s.", "PBEsol+U search for the lowest filling of the orbitals (8 atoms, 16 k-points, spin-polarised, light settings): 5 s on 4 vCPUs (Intel Xeon).", "Together these used 46 vCPU-minutes."]}}